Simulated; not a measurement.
{"formula": "InMo3Se3", "space_group": "P6_3/m", "property": "relaxed structure and formation energy", "method": {"name": "r²SCAN+rVV10", "program": "dft", "known_error": "On compounds with a large volume per atom in our tests, it missed measured formation enthalpies by 0.06 eV per atom and volumes by 1.7% on average. Its competing phases and elements may have used any of our builds. Put on one zero, their energies agreed within 0.13 meV per atom in nine of ten, but about one magnetic run in fifty ended in another state."}, "notes": ["The hull is built from a list of measured and predicted phases of these elements, in the same method. Most of those were relaxed by a learned potential and then loosely by DFT, which in a few left the potential's cell as it was.", "In our tests the cohesive energies of 22 transition metals missed by 0.4 eV per atom on average, and a compound carries its elements' errors in proportion.", "The formation energy is relative to fcc In, bcc Mo and trigonal Se.", "Our list of phases has no other structure of this formula, so none was compared."], "caution": "Some of these results are doubtful; see the notes after them.", "values": {"formation_energy_eV_per_atom": -0.504, "energy_above_hull_meV_per_atom": 6, "cohesive_energy_eV_per_atom": 4.61, "band_gap_eV": 0.0, "states_at_fermi_level_per_eV_per_atom": 0.015, "unenhanced_sommerfeld_coefficient_mJ_per_K2_per_mol_of_atoms": 0.04, "density_g_per_cm3": 6.92, "volume_Å3_per_atom": 21.93, "magnetic_order": "none", "dimensions_of_bonding": 3, "is_polar": false, "nearest_neighbours_Å": {"Mo–Se": 2.62, "In–Se": 3.36}, "neighbours": {"In": "9 Se (6 at 3.36 and 3 at 3.43 Å) [InSe₉ tricapped trigonal prism]", "Mo": "4 Se (1 at 2.62, 1 at 2.64 and 2 at 2.71 Å) and 6 Mo (2 at 2.63 and 4 at 2.71 Å)", "Se": "4 Mo (1 at 2.62, 1 at 2.64 and 2 at 2.71 Å) and 3 In (2 at 3.36 and 1 at 3.43 Å)"}, "shortest_distances_of_other_pairs_Å": {"In–Mo": 3.74}, "lowest_mixture_of_other_formulas": [{"formula": "MoSe2", "space_group": "R3m", "share_of_atoms": 0.429, "formation_energy_eV_per_atom": -0.754, "structure_is_from": "the Materials Project"}, {"formula": "InSe", "space_group": "R3m", "share_of_atoms": 0.286, "formation_energy_eV_per_atom": -0.654, "structure_is_from": "the Materials Project"}, {"formula": "Mo", "share_of_atoms": 0.286}], "energy_above_that_mixture_meV_per_atom": 6}, "measured": ["The measured superconducting critical temperature is 2.85 K, with about 5% of the In missing, by AC susceptibility, on single crystals and polycrystals (Petrović et al., arXiv:1007.5365, 2010).", "The measured Sommerfeld coefficient is 0.91 mJ/K² per mole of formula units, with about 5% of the In missing, from 1.3 to 10 K, by relaxation calorimetry, on a single crystal (Petrović et al., arXiv:1007.5365, 2010).", "Measured: Sommerfeld coefficient 0.065 mJ/(K² mol of atoms) (with about 5% of the In missing, from 1.3 to 10 K, by relaxation calorimetry, on a single crystal).", "Measured: band gap 0 eV (a metal, no gap)."], "structure": {"cell": {"a": 8.889, "c": 4.487}, "sites": [["In", "2c", "1/3", "2/3", 0.25], ["Mo", "6h", 0.1516, -0.0339, 0.25], ["Se", "6h", -0.0701, 0.6292, 0.25]], "relaxed_in": "r²SCAN+rVV10", "before_relaxation": {"source": "a calculated one from the Materials Project", "space_group": "P6_3/m", "cell": {"a": 9.751, "c": 4.516}, "sites": [["In", "2c", "1/3", "2/3", 0.25], ["Mo", "6h", 0.1673, 0.0189, 0.25], ["Se", "6h", 0.0393, 0.7082, 0.25]]}}, "notes_on_the_results": {"notes": ["DFT reaches this structure both by itself and after a learned potential has taken the relaxation's first steps. No distortion of lower symmetry was looked for, except any that an order of spins or orbitals brings, so the crystal may be unstable against one.", "The states at the Fermi level are averaged over about 0.1 eV. The mesh of k-points doesn't resolve so few, so they and the Sommerfeld coefficient are only rough.", "The crystal's relaxation moved far from the starting structure.", "Through its 9 Se, In shares faces with 2 In and 3 Mo, edges with 6 In and 6 Mo, and corners with 15 Mo. Through its 4 Se, Mo shares a face with 1 In, edges with 2 In and 4 Mo, and corners with 5 In and 4 Mo (Mo–Se–Mo 60 to 112°).", "The relaxed crystal is itself among the listed phases, one from the Materials Project, and the Materials Project or the COD lists a sample in its space group.", "No lower state came from starting with parallel spins.", "It has no gap, as the valence and conduction bands overlap, by at least 0.15 eV.", "Its bands, in r²SCAN+rVV10, touch or overlap only slightly, and that functional can close a real gap."]}, "run_times": {"relaxation_and_ground_state": ["The learned potential PET-MAD, first guess at the structure, which DFT may not use (14 atoms): 18 s on 4 vCPUs (AMD EPYC).", "r²SCAN+rVV10 single point, 3 runs (14 atoms): from 14 s (128 k-points, light settings) to 21 s (45 k-points, spin-polarised) on 4 vCPUs (AMD EPYC), summing to 53 s.", "r²SCAN+rVV10 single point, 4 runs (14 atoms): from 8 s (128 k-points, spin-polarised, light settings) to 12 s (360 k-points) on 16 vCPUs (AMD EPYC), summing to 40 s.", "r²SCAN+rVV10 relaxation, 5 runs (14 atoms): from 7 s (45 k-points, 2 steps) to 16 s (396 k-points, 2 steps) on 16 vCPUs (AMD EPYC), summing to 55 s.", "r²SCAN+rVV10 single point with band energies, 2 runs (14 atoms, 112 k-points): 10 s (bands at 58 k-points) and 23 s (bands at 333 k-points) on 16 vCPUs (AMD EPYC).", "r²SCAN+rVV10 single point with band energies (14 atoms, 112 k-points, bands at 8 k-points): 17 s on 4 vCPUs (AMD EPYC).", "Together these used 40 vCPU-minutes."]}}